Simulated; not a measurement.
{"material": "amorphous Ge₁₅Se₈₅", "nominal_atomic_percent": {"Ge": 15.0, "Se": 85.0}, "how_its_cells_were_made": "A learned potential (a NEP) cooled 6 melts of about 100 atoms (starting temperature 1200 K) at 0.7 K/ps, under 0.3 GPa, and another, PET-MAD, annealed them. VASP, in r²SCAN+rVV10 without spin, then relaxed each glass's atoms and volume at 0 K. The melts were cooled under a load, which was chosen to bring six trial glasses near their measured densities. So fast a quench leaves more disorder than a real glass has, and the composition may really crystallise or unmix.", "cells": 6, "density": {"method": "The volume that VASP's r²SCAN+rVV10 gave after the learned potential's quench.", "known_error": "It was about 4% under the measured density in 32 chalcogenide glasses and films.", "g_per_cm3": 4.24}, "thermal_conductivity": {"method": "Calculated by the harmonic theory of Allen and Feldman, in r²SCAN+rVV10 without spin, by our plane-wave PAW DFT code. That relaxed each cell's atoms again at its volume, to 0.003 eV/Å, and found its force constants by perturbation theory, at 300 eV and Γ. They were interpolated to 4×4×4 wavevectors, with the long-ranged forces of the Born charges. A mode's diffusivity sums its couplings to the others by the heat flux, and we gave that sum's delta function a Gaussian's standard deviation of 0.36 to 0.37 meV, which is four spacings of the lower half of the modes. The modes have Bose–Einstein statistics, and the structure is frozen at every temperature. Anharmonicity, the long free paths of sound waves, any electrons' heat and a film's interfaces are left out.", "known_error": "It usually reads low, and it failed its check on changes. For about 35 chalcogenide glasses and films at room temperature, it gave a median of about 0.75 of the measured value, and 0.6 to 1.15 for eight in ten. Most bulk selenides read about 0.7, as did Ge₂Sb₂Te₅, the best-measured film, while one laboratory's films and two Te-rich glasses mostly read high. It followed the changes among bulk Ge–Ga–Se glasses, but among like tellurides it did worse than assuming none. Other temperatures are unchecked, and many such glasses soften or crystallise below 600 K.", "numerical_tests": "In tests on about ten chalcogenide cells, another k-point moved the value at 300 K by up to 4%, and the recommended 500 eV by about 1% at most. Leaving out the Born charges' forces lowered it by 2 to 6%. VASP's force constants, with our own sum, gave 7% more in one cell. Twice the atoms moved GeSe₂'s by −1 ± 3%.", "at_300_k_w_per_m_k": 0.131, "its_standard_error_over_the_cells": 0.002, "by_cell_at_300_k_w_per_m_k": {"1": 0.126, "2": 0.132, "3": 0.136, "4": 0.127, "5": 0.134, "6": 0.131}, "thermal_diffusivity_at_300_k_mm2_per_s": 0.102, "by_temperature_w_per_m_k": {"100 K": 0.12, "150 K": 0.126, "200 K": 0.129, "250 K": 0.13, "300 K": 0.131, "400 K": 0.132, "500 K": 0.132, "600 K": 0.133}}, "minimum_thermal_conductivity": {"method": "Cahill and Pohl's formula, for comparison, with the speeds of sound from Voigt's averages of VASP's r²SCAN+rVV10 elastic constants. For those a learned potential proposed how the ions follow a strain.", "known_error": "It reads high. For about 35 chalcogenides, the value at 300 K was a median 1.3 times the measured one, and 1.1 to 2.1 for eight in ten. Such cells' Young's moduli average about 14% under the measured ones, so the speeds are probably a little low.", "longitudinal_and_transverse_speeds_km_per_s": [2.06, 1.13], "at_300_k_w_per_m_k": 0.24, "at_high_temperature_w_per_m_k": 0.25}, "thermodynamics": {"method": "Our harmonic sums over the same r²SCAN+rVV10 modes of our DFT code, at constant volume.", "known_error": "They weren't checked against measurements. They leave out anharmonicity, expansion, the glass transition and the configurational entropy.", "heat_capacity_j_per_g_k": {"100 K": 0.223, "150 K": 0.264, "200 K": 0.285, "250 K": 0.296, "300 K": 0.303, "400 K": 0.31, "500 K": 0.313, "600 K": 0.315}, "vibrational_entropy_at_300_k_j_per_k_and_mole_of_atoms": 42.4, "zero_point_energy_mev_per_atom": 26.4}, "vibrations": {"method": "Our sums over the same harmonic r²SCAN+rVV10 modes and Allen–Feldman diffusivities of our DFT code, with the cells pooled. A participation ratio is 1 where all atoms share a mode's energy equally.", "known_error": "They weren't checked against measurements. In four cells of various glasses, VASP's wavenumbers agreed within about 5 cm⁻¹ (root mean square). So small a cell describes the lowest band poorly, and overstates a localised mode's participation ratio.", "columns": ["per cent of the modes", "their mean diffusivity in mm²/s", "per cent of the conductivity at 300 K", "their mean participation ratio at Γ", "per cent of the infrared intensity at Γ, by the Born charges of every cell"], "by_wavenumber_per_cm": {"0 to 20": [3.4, 0.389, 13.8, 0.41, 0.1], "20 to 40": [10.4, 0.247, 26.5, 0.46, 0.7], "40 to 60": [11.1, 0.179, 20.4, 0.45, 1.5], "60 to 80": [10.5, 0.135, 14.5, 0.43, 2.1], "80 to 100": [9.4, 0.1, 9.6, 0.39, 2.8], "100 to 120": [8.7, 0.071, 6.2, 0.36, 3.5], "120 to 140": [7.0, 0.041, 2.9, 0.25, 2.6], "140 to 160": [1.2, 0.012, 0.1, 0.11, 1.0], "160 to 180": [0.2, 0.003, 0.0, 0.05, 0.5], "180 to 200": [4.1, 0.006, 0.2, 0.07, 2.5], "200 to 220": [2.7, 0.007, 0.2, 0.07, 3.7], "220 to 240": [4.9, 0.012, 0.5, 0.09, 8.4], "240 to 260": [8.1, 0.021, 1.6, 0.14, 28.4], "260 to 280": [10.4, 0.025, 2.3, 0.16, 22.7], "280 to 300": [5.3, 0.017, 0.8, 0.1, 12.3], "300 to 320": [2.5, 0.012, 0.3, 0.08, 7.0], "320 to 340": [0.1, 0.009, 0.0, 0.08, 0.1]}}, "dielectric_response": {"method": "Perturbation theory in r²SCAN+rVV10 by our DFT code, on one shifted k-point, with the ions' part from the harmonic modes at Γ. One soft mode can dominate that part in a cell, so these are medians over every cell.", "known_error": "These weren't checked against measurements, and defect levels in a quenched cell's gap can inflate them. In 99 chalcogenide cells the electronic constant was a median 6% above that of a method in VASP, and the static one 9%. In cell 4, the program warned that the k-points may be too few for this response.", "electronic_dielectric_constant": 6.97, "static_dielectric_constant": 8.64, "mean_born_charges_e": {"Ge": 2.39, "Se": -0.42}}, "run_times": ["r²SCAN+rVV10 relaxation, perturbation theory with a field and Allen–Feldman sums in our DFT code, 6 runs (100 atoms): 1,104 to 1,270 s each on 16 vCPUs (AMD EPYC)."]}